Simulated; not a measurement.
{"formula": "VRuAs", "space_group": "F-43m", "property": "doping limits", "method": {"name": "r²SCAN supercells of the charged native defects, at one k-point, corrected for their size, and set against HSE06's band edges", "program": "VASP 6.6.1, with our DFT code for the band edges and the permittivity, and pydefect 0.10.1 for the correction", "known_error": "Where two crystals' limits differed by 0.75 eV or more, the one with the lower value had reached the higher measured carrier density in 26 of 26 p-type pairs, mostly against three oxides, and 36 of 47 n-type ones, and in wide gaps the limits can be too hopeful by 0.7 eV or more."}, "notes": ["A limit is the Fermi level at which the first of these native defects costs nothing, and says nothing of whether a dopant dissolves or is shallow."], "caution": "The crystal's structure or ground state is in some doubt; see the notes after the results.", "values": {"host_band_gap_eV": 1.16, "p_type_limit_above_valence_band_eV": 0.29, "n_type_limit_below_conduction_band_eV": 0.04, "growth_for_these_limits": "the best for each doping"}, "structure": {"cell": {"a": 5.75}, "sites": [["V", "4a", 0, 0, 0], ["Ru", "4c", 0.25, 0.25, 0.25], ["As", "4b", 0.5, 0.5, 0.5]], "relaxed_in": "r²SCAN", "starting_structure": "a calculated one from the Open Quantum Materials Database"}, "ground_state": {"method": "r²SCAN", "program": "our DFT code", "energy_above_hull_meV_per_atom": 0, "magnetic_order": "none"}, "notes_on_the_results": {"notes": ["The limits are from vacancies of V, Ru and As; interstitial V, Ru and As; the antisites V on Ru, V on As, Ru on V, Ru on As, As on V and As on Ru. Net charges are in brackets, with any spin. The elements' usual charges are no guide here, so each is taken with its electrons paired at growing charges of both signs, up to one that is too great for it, and beyond 4 only as far as its ions' full charges lead. Unpaired electrons are tried where one of those states has a level for them. A listed state needn't be the defect's stable one anywhere in the gap, and at a high charge may include carriers that the host traps beside it. A defect that rebuilds its bonds in a way that wasn't calculated may cost less, which would make a limit too hopeful. The supercell has 48 atoms, and its images lie 10.0 Å apart. There, at one mean-value k-point, away from Γ, VASP relaxed 190 defect structures with PBEsol, and then, with r²SCAN, each defect's best at each charge that it held. A relaxation stops, often at its first step in the second functional, once it is predicted to gain under 4 meV more in the first or 8 meV in the second, and that gain is counted. One that runs out of steps may have up to 50 meV left. The size correction (after Kumagai and Oba) uses a static permittivity of 45.", "Aligned by the mean electrostatic potential, HSE06's valence-band top lies 0.29 eV below r²SCAN's, and its conduction-band bottom 0.45 eV above r²SCAN's, whose gap is 0.43 eV with the supercell's settings. The chemical potentials are bounded by the crystal's competing phases, calculated in our DFT code with r²SCAN at 0 K. Any lower form of its own formula is ignored.", "p-type limit: 0.29 eV, counted from the valence-band top into the gap. With the Fermi level there, interstitial Ru (2+) costs nothing. By HSE06's edges that is too near the edge to tell whether p-type doping is hindered. This is in the growth that favours p-type doping most, with chemical potentials, counted from the elements at 0 K, of −0.66 eV for V, −0.08 eV for Ru and −0.66 eV for As, in equilibrium with solid VAs from the Materials Project and solid V₂Ru₅As (structure by analogy).", "In that growth, with the Fermi level at the valence-band top, the formation energies, in the order in which the donors would pin it, are −0.59 eV for interstitial Ru (2+), −0.86 eV for interstitial V (3+, spin 1), −0.54 eV for interstitial V (2+, spin 3/2), −1.18 eV for interstitial V (5+), −0.44 eV for interstitial Ru (3+, spin 1/2), −0.50 eV for interstitial V (4+, spin 1/2), −0.25 eV for interstitial Ru (4+, spin 1), −0.06 eV for Ru on V (3+), 0.13 eV for Ru on V (4+, spin 1/2), 0.39 eV for Ru on V (2+, spin 1/2), 0.33 eV for Ru on V (+, spin 1), 1.37 eV for the V vacancy (4+, spin 3/2), 1.12 eV for the V vacancy (3+, spin 1), 0.85 eV for the V vacancy (2+, spin 1/2), 1.78 eV for the Ru vacancy (4+), 1.50 eV for interstitial As (3+), 1.00 eV for the Ru vacancy (2+), 1.57 eV for Ru on As (3+), 2.25 eV for As on V (4+), 1.79 eV for V on As (3+, spin 3/2), 2.43 eV for As on Ru (4+, spin 3/2), 1.86 eV for As on V (3+, spin 1/2), 0.63 eV for the V vacancy (+), 2.64 eV for V on Ru (4+, spin 3/2), 2.15 eV for V on Ru (3+, spin 2), 2.96 eV for V on As (4+), 1.59 eV for As on V (2+), 1.80 eV for V on As (2+, spin 1), 3.00 eV for As on Ru (3+), 2.10 eV for V on Ru (2+, spin 5/2), 2.60 eV for Ru on As (2+, spin 1/2), 2.73 eV for interstitial As (2+, spin 1/2), 1.42 eV for As on V (+, spin 1/2), 3.76 eV for As on Ru (2+, spin 1/2), 2.05 eV for V on Ru (+), 2.15 eV for V on As (+, spin 1/2), 3.24 eV for Ru on As (+, spin 1), 3.24 eV for the As vacancy (+), 4.19 eV for interstitial As (+) and 5.43 eV for As on Ru (+). Where a defect costs more at a greater charge, by these energies it never takes that charge with the Fermi level in the gap. Interstitial Ru (2+) has 4 V at 2.57 Å, 4 As at 2.61 Å and 6 Ru at 2.83 Å.", "n-type limit: 0.04 eV, counted from the conduction-band bottom into the gap. With the Fermi level there, the V vacancy (5−) costs nothing. By HSE06's edges that is too near the edge to tell whether n-type doping is hindered. This is in the same growth. The limit depends on how stable solid V₂Ru₅As really is, for which only a predicted structure was used.", "In that growth, with the Fermi level at the conduction-band bottom, the formation energies, in the order in which the acceptors would pin it, are −0.19 eV for the V vacancy (5−), 0.21 eV for the V vacancy (4−, spin 1/2), 0.57 eV for the V vacancy (3−, spin 1), 0.57 eV for Ru on V (3−), 0.88 eV for the V vacancy (2−, spin 3/2), 1.41 eV for Ru on V (2−, spin 1/2), 1.51 eV for As on V (2−), 2.29 eV for Ru on As (3−, spin 1), 1.20 eV for the V vacancy (−, spin 1), 3.80 eV for the As vacancy (3−), 2.60 eV for Ru on As (2−, spin 1/2), 1.37 eV for As on V (−, spin 1/2), 1.38 eV for Ru on V (−), 3.52 eV for the As vacancy (2−, spin 1/2), 1.80 eV for V on Ru (−, spin 1), 6.57 eV for As on Ru (3−), 2.88 eV for Ru on As (−), 6.71 eV for As on Ru (2−, spin 1/2), 4.44 eV for the As vacancy (−), 5.42 eV for interstitial As (−) and 6.04 eV for As on Ru (−). Where a defect costs more at a greater charge, by these energies it never takes that charge with the Fermi level in the gap. Around the V vacancy (5−), its 4 nearest Ru (at first 2.49 Å away) move about 0.2 Å outwards, and its 6 nearest As (at first 2.87 Å away) move about 0.1 Å inwards.", "The Ru vacancy (3+), the As vacancy (3+), the As vacancy (2+), V on As (6+), V on As (5+), Ru on As (5+) and Ru on As (4+) are left out, since each doesn't hold that charge here, and takes electrons from the valence band or from distant atoms. The Ru vacancy (+), interstitial V (+), the Ru vacancy (2−), the Ru vacancy (−), interstitial V (−), interstitial Ru (2−), interstitial Ru (−), interstitial As (3−), interstitial As (2−), V on Ru (3−), V on Ru (2−), V on As (2−), V on As (−), As on V (4−), As on V (3−), As on Ru (5−) and As on Ru (4−) are left out, since each doesn't hold that charge here, and gives electrons to the conduction band or to distant atoms. Whether a defect holds a charge was tested only in PBEsol or r²SCAN, so a state that is left out might be held with the Fermi level between r²SCAN's band edge and HSE06's. The n-type limit lies beyond r²SCAN's own band edge, so such a state could pin the Fermi level sooner. A hole or an electron in a wide orbital that is made of a band's own states is taken to move with that band's edge from r²SCAN to HSE06. The formation energies above include that change, which is 0.57 eV for the V vacancy (3+, spin 1), 0.29 eV for the V vacancy (2+, spin 1/2), 0.86 eV for the V vacancy (4+, spin 3/2), 0.57 eV for the Ru vacancy (4+), 0.57 eV for interstitial V (4+, spin 1/2), 0.57 eV for interstitial Ru (4+, spin 1), 0.29 eV for interstitial Ru (3+, spin 1/2), 0.45 eV for interstitial As (2+, spin 1/2), 0.29 eV for V on Ru (3+, spin 2), 0.86 eV for V on Ru (4+, spin 3/2), 1.15 eV for V on As (4+), 0.29 eV for V on As (3+, spin 3/2), 0.29 eV for Ru on V (2+, spin 1/2), 0.29 eV for Ru on V (4+, spin 1/2), 0.45 eV for Ru on As (+, spin 1), 0.45 eV for Ru on As (2+, spin 1/2), 0.57 eV for As on V (2+), 1.15 eV for As on V (4+), 0.86 eV for As on V (3+, spin 1/2), 0.29 eV for As on V (+, spin 1/2), 0.89 eV for As on Ru (+), 0.89 eV for the As vacancy (−), 0.89 eV for the As vacancy (3−), 0.45 eV for the As vacancy (2−, spin 1/2), 0.89 eV for interstitial As (−), 0.45 eV for Ru on V (2−, spin 1/2), 0.89 eV for As on V (2−), 0.45 eV for As on V (−, spin 1/2), 0.89 eV for As on Ru (−), 1.78 eV for As on Ru (3−) and 1.78 eV for As on Ru (2−, spin 1/2).", "The remaining notes are on the crystal's structure and ground state.", "Learned potentials relaxed some other structures of this formula and put them higher, and DFT didn't calculate them, so one may still be lower.", "In r²SCAN, a gap as narrow as this crystal's is often half the real one, or less."]}, "run_times": {"this_property": ["Our DFT code, r²SCAN single point (3 atoms, 6×6×6 k-mesh): 5 s on 4 vCPUs (AMD EPYC).", "Our DFT code, HSE06 single point with band energies (3 atoms, 7×7×7 k-mesh, bands at 7 k-points): 45 s on 16 vCPUs (AMD EPYC).", "Our DFT code, r²SCAN single point with band energies (3 atoms, 7×7×7 k-mesh, bands at 4 k-points): 5 s on 4 vCPUs (AMD EPYC).", "Our DFT code, r²SCAN DFPT Γ-point phonons, permittivity and Born charges with their ground state (3 atoms, 8×8×8 k-mesh, further k-points of its own for the field's response): 19 s on 4 vCPUs (AMD EPYC).", "pydefect, finite-size charge corrections, 280 runs: 1 to 3 s each on 4 vCPUs (AMD EPYC), summing to 10 min.", "Its runs, timed or not, include those on the perfect crystal, and any on an element, but not those behind its hull of competing phases."]}}